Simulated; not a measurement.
{"formula": "AlN", "space_group": "P6_3mc", "property": "point defect", "of": {"defect": "Sn on Al's site"}, "method": {"name": "DD-RSH-CAM supercell at one k-point, with the atoms relaxed from where r²SCAN left them after a search in PBEsol, and corrected for its size, with r²SCAN's changes of energy in a larger supercell of 156 atoms", "program": "VASP 6.6.1, with our DFT code for the band gap and the permittivities, and pydefect 0.10.1 for the correction", "known_error": "Seventeen donors' levels were 0.19 eV from measured ones on average, but the six deeper than 0.1 eV were 0.4 off and the worst 1.7; those tests had no larger supercell and no relaxation in the hybrid. This method failed a later check on impurities of many sorts, though it would have passed without the cases in Ge. It missed 6 of 24 measured levels, and we allowed at most a fifth. With each missed one put at a band edge, it was off by 19% of the gap on average, and a guess of mid-gap by 28%. That leaves out 82 more, which it hadn't settled or hadn't been run for. Of the 17 in hosts other than Ge it missed 3, and was off by 14%, against that guess's 25%."}, "notes": ["Charges from +1 to −3 were calculated, in a supercell of 64 atoms whose images lie 9.6 Å apart. There, at one mean-value k-point, away from Γ, VASP relaxed 19 defect structures with PBEsol, and then, with r²SCAN, the best at each charge that the defect held. A relaxation stops, often at its first step in the second functional, once it is predicted to gain under 4 meV more in the first or 8 meV in the second, and that gain is counted. One that runs out of steps may have up to 50 meV left. The size correction (after Kumagai and Oba) uses a static permittivity of 7.7 to 9.1 by axis.", "VASP then relaxed the perfect cell and five of the defect's structures in DD-RSH-CAM, on the same lattice. The perfect cell's atoms hardly moved. The valence-band top is the perfect cell's highest level, moved by r²SCAN's step from its k-point to the true top, and the gap of 6.5 eV is DD-RSH-CAM's by our DFT code. DD-RSH-CAM's share of exact exchange falls from 100% at short range to 24% at long range, which is the inverse of the crystal's electronic permittivity, and is half way between at 0.3 Å.", "Only the nearest neighbours are listed, so longer bonds may be left out.", "The remaining notes are on the crystal's structure and ground state.", "The gap in r²SCAN is typically 20 to 30% too narrow, by our tests."], "caution": "The crystal's structure or ground state is in some doubt; see the notes after the results.", "structure": {"cell": {"a": 3.107, "c": 4.979}, "sites": [["Al", "2b", "1/3", "2/3", 0], ["N", "2b", "1/3", "2/3", 0.3816]], "relaxed_in": "r²SCAN", "starting_structure": "a measured one from the Crystallography Open Database"}, "values": {"host_band_gap_eV": 6.47, "stable_charges": [1, -1], "transition_levels": [{"charges": "+1/-1", "above_valence_band_eV": 5.21, "below_conduction_band_eV": 1.26}]}, "ground_state": {"method": "r²SCAN", "program": "our DFT code", "energy_above_hull_meV_per_atom": 0, "magnetic_order": "none"}, "notes_on_the_results": {"notes": ["With r²SCAN, VASP also relaxed the states that are stable or nearly so in a larger supercell, of 156 atoms whose images lie 12.3 Å apart, and corrected them likewise. That changed their energies by −0.05 eV at +1, −0.04 eV at 0, +0.08 eV at −1 and +0.08 eV at −2. DD-RSH-CAM wasn't run in that cell, and its energies at those charges are given the same changes.", "As the Fermi level rises through the gap, the defect's charge goes from +1 to −1. (+1/−1) lies 5.21 eV above the valence-band top and 1.26 eV below the conduction-band bottom. It takes more than one electron at once (negative U), and there the charge 0 lies 0.23 eV higher.", "Counting from the valence-band top, the study from r²SCAN's energies, in HSE06's gap of 5.6 eV, has (+1/−1) at 4.58 eV. That puts (+1/−1) 1.01 eV below HSE06's conduction-band bottom.", "At a charge of +1, it has 4 N at 2.02 Å, where Al had 4 N at 1.89 Å. At a charge of −1, it has 3 N at 2.14 Å, where Al had 4 N at 1.89 Å (of which 1 N is now 2.72 Å away), and one N atom has moved 0.9 Å away from the defect's site.", "The defect's own relaxation in DD-RSH-CAM gained 0.01 eV at +1, 0.01 eV at 0, 0.01 eV at −1, 0.01 eV at −2 and 0.03 eV at −3.", "The following capture's numbers are only for information, and aren't settled, since one of its two states isn't counted as stable. At a charge of −1 the defect can capture a hole from the valence-band top, which frees 4.99 eV. The atoms then move, by 2.6 amu^½ Å in mass-weighted distance, and give 1.22 eV to phonons, so the emission peaks at 3.77 eV. Of that relaxation, 0.24 eV is the correction for the cell's size, mostly for the ions' polarisation beyond it. The motion and its forces are only those within the cell. By the forces that set off that motion, the phonons' mean energy is 64 meV, and so the Huang–Rhys factor is 19. That makes the band 0.66 eV wide at half its height in the cold, and 0.72 eV at 300 K. The two states' parabolas cross 2.9 eV up, which is the classical barrier to capture without light. Any error in DD-RSH-CAM's gap passes into these energies. This capture is at the level (0/−1), 4.99 eV above the valence-band top and 1.48 eV below the conduction-band bottom. That isn't among the levels above, since the state at a charge of 0 misses being stable by 0.23 eV where it comes nearest. In that state, with one unpaired electron and 88% of the atoms' spin on one Sn and four N, it has 4 N at 2.10 to 2.24 Å, where Al had 4 N at 1.89 Å.", "The functionals r²SCAN, HSE06 and DD-RSH-CAM agree that this defect can turn positive (a donor level) or negative (an acceptor level), and that it is stable at a charge of +1 and −1. A level counts here however deep it is, and needn't dope the crystal. The one level that can be compared is (+1/−1): r²SCAN, HSE06 and DD-RSH-CAM put it 82%, 81% and 81% of the way up their gaps, and differ by 1% of the gap. These results aren't independent: each hybrid starts from r²SCAN's structures and spins and tries no other charge, and r²SCAN takes HSE06's band edges.", "Across a series of dopants on Al's site in this crystal, r²SCAN, HSE06 and DD-RSH-CAM mostly agree on the trend of the levels that all three give as values. Among 11 dopants, 52 pairs of those levels have the same charges and lie at least 5% of the gap apart in some functional, and all three put 49 of these pairs in the same order. That leaves out any level that one of them doesn't settle, on which they may agree less. On whether a dopant can turn positive, negative, both or neither anywhere in the gap, they agree for 10 of the 13 whose stable charges all three give.", "The remaining notes are on the crystal's structure and ground state.", "Only estimates put some other structures of this formula higher, so one may still be lower. They rest partly on a stored DFT result in our DFT code's r²SCAN, and partly on structures that a learned potential relaxed, and DFT didn't."]}, "run_times": {"this_property": ["Our DFT code, r²SCAN DFPT permittivity and Born charges with their ground state (4 atoms, 320 k-points, further k-points of its own for the field's response): 12 s on 4 vCPUs (Intel Xeon).", "Our DFT code, RPA@r²SCAN dielectric matrix at one q-point with its ground state (4 atoms, 18 k-points, 374 empty bands, 150 eV screening cutoff): 3 s on 4 vCPUs (AMD EPYC).", "Our DFT code, DD-RSH-CAM single point (4 atoms, 144 k-points): 3 s on 16 vCPUs (AMD EPYC).", "Our DFT code, r²SCAN single point (4 atoms, 320 k-points): 4 s on 4 vCPUs (AMD EPYC).", "Our DFT code, HSE06 single point (4 atoms, 144 k-points): 3 s on 16 vCPUs (AMD EPYC).", "Our DFT code, r²SCAN single point with band energies (4 atoms, 600 k-points, bands at 4 k-points): 4 s on 4 vCPUs (AMD EPYC).", "Our DFT code, r²SCAN DFPT Γ-point phonons, permittivity and Born charges with their ground state (4 atoms, 320 k-points, further k-points of its own for the field's response): 8 s on 4 vCPUs (Intel Xeon).", "pydefect, finite-size charge corrections, 28 runs: 1 to 3 s each on 4 vCPUs, summing to 59 s.", "Its runs, timed or not, include those on the perfect crystal, and the semilocal search for the defect's structures."]}}